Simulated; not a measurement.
{"formula": "CdGa2Te4", "space_group": "I-4", "property": "Seebeck coefficient against doping and temperature", "of": {"carriers": "holes"}, "method": {"name": "Boltzmann equation at a constant relaxation time, on HSE06's bands with spin–orbit coupling, as our own script fitted them to its levels and r²SCAN's", "program": "The DFT code and BoltzTraP2 26.3.1", "known_error": "In our only tests with gaps over 1 eV in r²SCAN, on three oxides and TiCoSb, whose gaps reach 2.2 eV, it fell short of all 14 measured coefficients, typically by a third."}, "notes": ["BoltzTraP2 interpolated the bands from 308 k-points that symmetry leaves distinct, and misses further points near the edges by about 1 meV.", "Each mass is that of one parabolic band with as many holes and the same conductivity or Seebeck coefficient.", "The values without an axis are for grains of all orientations side by side.", "While one sign of carrier conducts, the coefficient depends on how the relaxation time changes with energy, and not on its length. The second set of values has scattering in proportion to the density of states, which in doped crystals missed measurements by more, nearly always falling short, and sometimes had the wrong sign.", "Doping only moves the Fermi level in the static crystal's bands, which is crude at 10²¹ per cm³. Phonon drag and polarons are left out, and whether the crystal can be so doped or so heated isn't calculated.", "The remaining notes are on the crystal's structure and ground state.", "The gap in r²SCAN+rVV10 is typically 20 to 30% too narrow, by our tests.", "With spin–orbit coupling a gap in r²SCAN+rVV10 is usually too narrow, so it needn't be nearer the real one than the gap without."], "caution": "Some of these results are doubtful; see the notes after them.", "structure": {"cell": {"a": 6.166, "c": 11.767}, "sites": [["Cd", "2a", 0, 0, 0], ["Ga", "2b", 0, 0, 0.5], ["Ga", "2c", 0, 0.5, 0.25], ["Te", "8g", 0.2238, 0.2481, 0.6386]], "relaxed_in": "r²SCAN+rVV10", "starting_structure": "a measured one from the Crystallography Open Database"}, "values": {"net_doping_per_cm3": [1e+18, 1e+19, 1e+20, 1e+21], "seebeck_coefficient_microvolt_per_K": {"300 K": [388, 218, 113, 37], "600 K": [551, 359, 193, 71], "900 K": [632, 435, 250, 101]}, "seebeck_coefficient_with_scattering_by_density_of_states_microvolt_per_K": {"300 K": [272, 101, 45, 14], "600 K": [415, 226, 96, 27], "900 K": [505, 311, 147, 41]}, "seebeck_coefficient_by_axis_microvolt_per_K": {"a": {"300 K": [377, 207, 111, 37], "600 K": [544, 352, 192, 70], "900 K": [628, 431, 248, 97]}, "c": {"300 K": [422, 246, 118, 37], "600 K": [566, 372, 197, 74], "900 K": [640, 443, 255, 108]}}, "conductivity_over_relaxation_time_1e18_per_ohm_m_s": {"300 K": [0.06, 0.54, 4.2, 36], "600 K": [0.045, 0.44, 4.1, 35], "900 K": [0.04, 0.4, 3.8, 33]}, "conductivity_over_relaxation_time_by_axis_1e18_per_ohm_m_s": {"a": {"300 K": [0.067, 0.58, 4.2, 36], "600 K": [0.046, 0.45, 4.0, 34], "900 K": [0.04, 0.4, 3.8, 32]}, "c": {"300 K": [0.047, 0.46, 4.3, 36], "600 K": [0.043, 0.43, 4.1, 36], "900 K": [0.04, 0.4, 3.9, 34]}}, "undoped_seebeck_coefficient_microvolt_per_K": {"900 K": -307}, "undoped_seebeck_coefficient_with_scattering_by_density_of_states_microvolt_per_K": {"900 K": -113}, "undoped_seebeck_coefficient_by_axis_microvolt_per_K": {"a": {"900 K": -350}, "c": {"900 K": -208}}, "undoped_conductivity_over_relaxation_time_1e18_per_ohm_m_s": {"900 K": 0.00014}, "undoped_conductivity_over_relaxation_time_by_axis_1e18_per_ohm_m_s": {"a": {"900 K": 0.00014}, "c": {"900 K": 0.00012}}, "undoped_carriers_of_each_sign_per_cm3": {"900 K": 1300000000000000.0}, "fermi_level_below_the_valence_band_top_eV": {"300 K": [-0.04, 0.02, 0.12, 0.37], "600 K": [-0.17, -0.05, 0.09, 0.36], "900 K": [-0.33, -0.15, 0.04, 0.33]}, "conductivity_mass_in_electron_masses": {"300 K": [0.47, 0.52, 0.67, 0.79], "600 K": [0.62, 0.64, 0.69, 0.81], "900 K": [0.7, 0.7, 0.73, 0.86]}, "seebeck_mass_in_electron_masses": {"300 K": [0.44, 0.52, 0.9, 1.2], "600 K": [0.78, 0.81, 0.98, 1.2], "900 K": [0.97, 0.98, 1.1, 1.2]}, "highest_power_factor_over_relaxation_time_1e10_W_per_m_K2_s": {"300 K": 5.9, "600 K": 19, "900 K": 35}, "doping_at_that_power_factor_per_cm3": {"300 K": 2e+20, "600 K": 4e+20, "900 K": 6e+20}, "seebeck_coefficient_at_that_power_factor_microvolt_per_K": {"300 K": 80, "600 K": 108, "900 K": 131}, "with_a_coefficient_of_at_least_100_microvolt_per_K": {"highest_power_factor_over_relaxation_time_1e10_W_per_m_K2_s": {"300 K": 5.7}, "doping_at_that_power_factor_per_cm3": {"300 K": 1e+20}, "seebeck_coefficient_at_that_power_factor_microvolt_per_K": {"300 K": 101}}, "gap_of_these_bands_eV": 1.73}, "ground_state": {"method": "r²SCAN+rVV10", "program": "dft", "energy_above_hull_meV_per_atom": 0, "magnetic_order": "none"}, "notes_on_the_results": {"notes": ["The bands are r²SCAN's, corrected by a fit to HSE06's own levels at 39 k-points. Near the edges the fit misses a point that is left out of it by about 3 meV, on average.", "The bands have a gap of 1.73 eV, against a gap of 1.36 eV in r²SCAN with spin–orbit coupling.", "Within 0.3 eV of their top, the valence bands have maxima at Γ (one valley) and at Γ (one valley, 0.12 eV lower).", "The undoped values hang on the gap, and the coefficient above all on the assumption that electrons and holes have the same relaxation time. At 900 K they hold only for a perfect crystal, since a real one's defects can outnumber so few carriers. At 900 K the coefficient can be tens of μV/K off, since the sums count no state over 18 kT from the Fermi level. At 300 and 600 K the gap is too wide for the sums to give them.", "The highest power factor is sought among the dopings of 10¹⁷ to 10²¹ per cm³ that give the coefficient the carriers' own sign, and leave the Fermi level within 0.5 eV of the gap. At 300 K its coefficient is under 100 μV/K in size, so the carriers' own conduction of heat would leave a poor thermoelectric."]}, "run_times": {"this_property": ["r²SCAN single point, 2 runs (7 atoms): 6 s (4×4×4 k-mesh) and 16 s (200 k-points) on 4 vCPUs.", "r²SCAN single point with band energies, 2 runs (7 atoms, 4×4×4 k-mesh): 24 s (bands at 28 k-points) and 32 s (bands at 62 k-points) on 4 vCPUs (Intel Xeon Platinum 8488C).", "r²SCAN+SOC single point with band energies, 5 runs (7 atoms, 4×4×4 k-mesh): from 10 s (bands at 12 k-points) to 47 s (bands at 131 k-points) on 16 vCPUs (AMD EPYC), summing to 2.2 min.", "r²SCAN+SOC single point with band energies, 2 runs (7 atoms, 4×4×4 k-mesh): 22 s (bands at 5 k-points) and 24 s (bands at 8 k-points) on 4 vCPUs (AMD EPYC).", "Gaussian-process model of a hybrid's correction to the bands, 3 runs: 2 s each on 4 vCPUs (AMD EPYC), summing to 6 s.", "HSE06+SOC single point with band energies, 2 runs (7 atoms, 16 k-points, light settings): 1.8 min (bands at 19 k-points) and 1.9 min (bands at 15 k-points) on 16 vCPUs (AMD EPYC).", "BoltzTraP2, band interpolation and Boltzmann transport (7 atoms, 16 bands, 308 irreducible k-points): 17 s on 4 vCPUs (AMD EPYC).", "BoltzTraP2, band interpolation and search for valleys (7 atoms, 16 bands, 308 irreducible k-points): 14 s on 4 vCPUs (AMD EPYC).", "Together these used 1.8 vCPU-hours."]}}